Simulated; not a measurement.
{"formula": "BaRh2Sn", "space_group": "Pmmn", "property": "optical response and colour of a metal", "method": {"name": "r²SCAN", "program": "dft", "known_error": "In our tests on 21 metals, its reflectance near 633 nm missed the measured one by 4 percentage points in the median, but by 19 to 28 in copper, TiN and AuAl₂, and in an earlier test by 38 in VN."}, "notes": ["The spectrum is that of independent particles, without local fields or spin–orbit coupling. The free electrons' damping isn't calculated, but taken as 0.1 eV. The transitions between bands are smeared by 0.1 eV, and their lifetimes, which would smooth peaks and dips, are left out.", "A reflectance is a flat surface's at normal incidence, and the colour is that of its mirror reflection in daylight. They and ε are means over polarisations. The film is free-standing and has that mean ε, and the sunlight is AM1.5G. The sphere is far smaller than the wavelength, and a value for a range is a mean over photon energy. The dip is the lowest clear local minimum from 390 to 750 nm, and its place is only rough.", "The lowest plasmon is taken as the first energy at which ε₁ rises through zero with an ε₂ under 2, or under 5 if that zero is sharp. The strongest peak of energy loss can lie far higher. Over 8 eV ε₁ often grazes zero, so the plasmon can be many eV wide, and another zero could have counted. Its energy hasn't been tested against measurement."], "caution": "The crystal's structure or ground state is in some doubt; see the notes after the results.", "values": {"unscreened_plasma_energy_of_free_electrons_eV": 3.05, "least_unscreened_plasma_energy_over_polarisations_eV": 1.44, "polarisation_of_plasmon_and_onset": "along a", "lowest_plasmon_eV": 10.18, "interband_onset_eV": null, "reflectance_percent": {"450 nm": 53, "550 nm": 48, "633 nm": 51, "650 nm": 51}, "permittivity_at_633_nm": {"ε1": 1.3, "ε2": 15}, "dip_in_reflectance": {"wavelength_nm": 520, "reflectance_percent": 47}, "interband_ε2": {"0.5 eV": 53, "0.75 eV": 31, "1 eV": 23, "1.25 eV": 17, "1.5 eV": 17, "2 eV": 15, "3 eV": 11, "5 eV": 3.6}, "colour_CIELAB": {"L*": 75, "a*": 4, "b*": -4, "C*": 5}, "sunlight_absorbed_by_an_opaque_piece_percent": 46, "daylight_through_a_10_nm_film_percent": 30, "width_of_hyperbolic_range_eV": 0.0, "absorption_of_a_small_sphere_in_water_um2_per_um3": {"400 to 700 nm": 18, "700 to 1350 nm": 5.4}, "mean_interband_ε2_from_800_to_2500_nm": 25}, "structure": {"origin_choice": 2, "cell": {"a": 4.491, "b": 7.055, "c": 6.232}, "sites": [["Ba", "2a", 0.25, 0.25, 0.1391], ["Rh", "4e", 0.25, 0.0522, 0.6214], ["Sn", "2b", 0.25, 0.75, 0.3621]], "relaxed_in": "r²SCAN", "starting_structure": "a calculated one from the Alexandria database"}, "ground_state": {"method": "r²SCAN", "program": "dft", "energy_above_hull_meV_per_atom": 41, "magnetic_order": "none"}, "notes_on_the_results": {"notes": ["The free electrons' plasma energy is 3.05 eV (3.9 along a, 3.3 along b and 1.4 along c). The plasmon is given for light polarised along a, where the crystal conducts best. That polarisation's ε₁ first rises through zero at 2.08 eV, but with an ε₂ of 13 that is too damped to count as a plasmon. The lowest zero that is sharp, or has little loss, is the plasmon at 10.18 eV.", "For light polarised along a, the ε₂ of the transitions between bands is already over 1 at 0.3 eV, the lowest energy that is looked at, so no onset is given. A clear window, in which it stays under 1 just above the plasmon, is looked for only where the plasmon lies under 5 eV.", "At 633 nm, by axis, ε is −2.3 + 13i along a, −4.2 + 16i along b and 10 + 17i along c. Depending on the polarisation, it reflects 50% along a, 56% along b and 46% along c, a contrast of 10 points.", "Between 0.5 and 5 eV, a small sphere of it in water absorbs with its most prominent peak at 4.64 eV, where its cross-section for each volume is 103 μm² per μm³ and ε is −2.1 + 3.1i for the polarisation that absorbs most. The sphere's plasmon needs ε₁ near −3.5 and a small ε₂.", "From 0.33 eV to 2.37 eV, ε₁ is negative for one polarisation and positive for another, and that is the widest of several such stretches. But to count as hyperbolic it has to be larger in size than ε₂ in both, and no such range is 0.05 eV wide. Within that stretch it comes nearest at 0.88 eV, where ε is −32 + 33i along a, −5.6 + 36i along b and 13 + 7.3i along c.", "The remaining notes are on the crystal's structure and ground state.", "Another structure of this formula, one from Alexandria in space group R-3m, lies 21 meV per atom below the crystal."]}, "run_times": {"this_property": ["r²SCAN single point with independent-particle optics (8 atoms, 280 k-points, 140-point k-mesh for the optics, 146 bands, k·p interpolation between the k-points): 3.1 min on 4 vCPUs (Intel Xeon)."]}}